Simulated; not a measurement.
{"formula": "NaAs", "space_group": "P2_12_12_1", "property": "orbital make-up of the electronic states", "method": {"name": "r²SCAN, with Löwdin's projections of the states", "program": "our DFT code", "known_error": "In our tests on 61 crystals, our DFT code and VASP agreed within 0.05 eV on a centre and 1 point on a share nine times in ten, but another choice of orbitals often changes a share by 10 to 60% of itself, and typically moves a centre by 0.1 eV, or by 0.3 for an early metal's d and 0.7 for a metal's p."}, "notes": ["Our DFT code projects the states on free atoms' orbitals, made orthogonal by Löwdin's method, and our own script averages over energy, so counts and shares are approximate.", "A shell's centre is the mean energy of the middle 80% of its filled states, over all its element's atoms, and its marks are the means around their 10% and 90% points. Its count includes its share of the bonds, so a formally empty shell has one too.", "Energies are from the valence-band top, and states are counted down to −17 eV. A shell may have gaps between its marks, so its centre is a mean and needn't be a level. Weight in a distant band can pull a mark far out, and the centre too.", "The shares of the highest filled and the lowest empty state are means over any states that are degenerate with them. Those within 0.3 eV can differ, since a flatter band nearby can outweigh that state.", "The rest of the states lies in shells that aren't named, such as most elements' outer s, or in no orbital, as between the atoms. Most metals' empty p shells aren't projected on, so their neighbours' counts and shares take in part of that weight."], "structure": {"cell": {"a": 5.906, "b": 6.24, "c": 10.468}, "sites": [["Na", "4a", 0.1133, 0.1003, 0.4225], ["Na", "4a", 0.1534, 0.3386, 0.7937], ["As", "4a", 0.1153, 0.5379, 0.5392], ["As", "4a", 0.1536, 0.1699, 0.1268]], "relaxed_in": "r²SCAN", "starting_structure": "a calculated one from the Materials Project"}, "values": {"filled_shells": {"As 4s": {"electrons_per_atom": 1.7, "centre_eV": -10.49, "lower_mark_eV": -12.9, "upper_mark_eV": -6.1}, "As 4p": {"electrons_per_atom": 3.9, "centre_eV": -2.52, "lower_mark_eV": -6.1, "upper_mark_eV": -0.6}}, "shares_within_0.3_eV_of_the_valence_band_top_percent": {"As 4p": 89, "As 4s": 2, "the rest": 8}, "shares_within_0.3_eV_of_the_conduction_band_bottom_percent": {"As 4p": 53, "As 4s": 16, "the rest": 31}, "shares_of_the_highest_filled_state_percent": {"As 4p": 92, "As 4s": 2, "the rest": 6}, "shares_of_the_lowest_empty_state_percent": {"As 4p": 50, "As 4s": 17, "the rest": 33}}, "ground_state": {"method": "r²SCAN", "program": "our DFT code", "energy_above_hull_meV_per_atom": 0, "magnetic_order": "none"}, "notes_on_the_results": {"notes": ["The remaining notes are on the crystal's structure and ground state.", "At its size, the gap in r²SCAN is typically 20 to 40% too narrow, by our tests, and can be under half the real one."]}, "run_times": {"this_property": ["Our DFT code, r²SCAN single point with density of states (16 atoms, 75 k-points, 540-point k-mesh for the density of states): 67 s on 16 vCPUs (AMD EPYC)."]}}